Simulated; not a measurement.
{"step": "Si2H6* → 2 SiH3*", "face": "CsCl-type RuSi(110)", "about": "Part of a network of reactions for the thermal atomic layer deposition of RuSi on itself. The slab was cut from the crystal at rev-vdW-DF2's lattice (a = 2.931 Å), and is 6.3 Å thick, with its lowest 50% of atoms held and Ru and Si outermost. In rev-vdW-DF2 it had the lowest surface energy of 8 endings of 5 low-index faces that aren't polar, each in its smallest cell, at chemical potentials midway between those of the film's equilibria with its two neighbouring solids. In rev-vdW-DF2's tests of this slab with Cl, CO and an adatom, a finer k-mesh than the energies' moved an energy of adsorption by up to 0.03 eV (1.5%), a wider cell (where the site was the same) by 0.02 eV (1.1%), and more held layers by 0.04 eV (2.2%), where the percentages are of those energies' mean size. The film is taken to be this form of the crystal, though it may grow in another, or be amorphous.", "method": "Plane-wave PAW DFT in our DFT code. rev-vdW-DF2 made the structures and vibrations, from starts that learned potentials proposed, and r²SCAN+rVV10, optB88-vdW and RPBE are single points on those structures. optB88-vdW is close kin to rev-vdW-DF2, so their agreement shows little, and RPBE has no dispersion, so it binds large fragments too weakly. A star marks what is adsorbed. Each fragment is alone in its cell on a clean face, where a film that grows is crowded and rough. Energies are electronic, with no zero-point energy unless they say so. The slab is Ru32Si32, with its lowest 32 atoms held, in a cell of 0.97 nm² by 22.5 Å, with a dipole correction. Its k-mesh is 2×2 shifted for structures and 3×3 for energies, which are extrapolated from a Gaussian smearing of 0.2 eV. Each energy had a search for lower electronic states. rev-vdW-DF2's also tested for a magnet, and the other methods have spin only where it found one. Wavenumbers are with the slab held still, so by the reduced mass the stretch of a bond to one of its atoms is too low, by up to about half where that atom is much the lighter. Reactants and products are each at their lowest found, and apart, from runs that aren't among those timed here. For a metal complex that any cycle doses, a whole silane, H2, O2, O3 and N2O, that is only among the forms in which it lands from the gas. Free molecules and solids were relaxed in rev-vdW-DF2 too, in cells and meshes of their own, and each method has one cutoff for them and the slab. Atoms count as bonded within 1.22 times the sum of their covalent radii plus 0.1 Å, and hollows of different stacking aren't told apart.", "search": "The learned potential PET-MAD began 18 scans and 40 guesses with the bonds half made, and refined the lowest, which it also tried at 24 other places. Another learned potential climbed from 32 copies of the lowest tops. DFT tried 3 of the lowest paths, and a lower one may exist. Moves between sites and conformers are taken to be faster than the step. One calculator jumped between all these structures, which is the likely cause of any warning on its trajectory's energy.", "known_errors": ["Against 15 barriers of small molecules on Ru, Rh, Ir and NiAl, derived from measurements (three are those of functionals that match molecular beams, one of them RPBE), the mean absolute error was 0.41 eV (46% of the mean size) in rev-vdW-DF2, 0.50 (55%) in r²SCAN+rVV10, 0.35 (39%) in optB88-vdW and 0.16 (18%) in RPBE. On average rev-vdW-DF2 put the 7 from the gas 0.56 eV (77%) too low, the 5 splittings on the surface 0.29 eV (31%) too low and the 3 recombinations 0.28 eV (22%) too high. In rev-vdW-DF2, 29 differences between them of over 0.2 eV (0.87 on average) were 58% off, and 86% had the right sign. So rev-vdW-DF2 missed our pass mark (0.2 eV and 25%, with differences under 50% off and 85% right in sign). RPBE met it. Trends between faces are barely tested. No measured case had a halogen, a precursor or a large ligand, or was on Mo or a silicide.", "A random 162 steps were searched again on PET-MAD alone, about three times as hard and from another seed. In rev-vdW-DF2 its top was over 0.1 eV lower (about 14% of a typical barrier) in 24, and that much higher in 11. Only 10 of the lower ones were converged saddles that lead to the products, and those were at most 0.5 eV lower.", "As a test of the program alone, VASP made r²SCAN+rVV10 single points on the same structures for 1099 steps of smaller fragments without spin. Its barriers differed from our DFT code's by a mean 0.004 eV (0.6% of their mean size), and by at most 0.03."], "outcome": "The top is a saddle that was converged on DFT's forces, with a negative curvature along its mode. DFT relaxations from its two sides gave the structures before and after it. Those could stop at 0.05 eV/Å, so either may be a shelf and no true minimum.", "top_above_the_reactants_eV": {"rev-vdW-DF2": 0.94, "r²SCAN+rVV10": 1.08, "optB88-vdW": 0.85, "RPBE": 0.93, "range": "0.23 eV, 24% of their mean size (0.23 eV without RPBE)"}, "top_above_the_free_molecule_eV": {"rev-vdW-DF2": -1.9, "r²SCAN+rVV10": -2.06, "optB88-vdW": -1.7, "RPBE": -0.84, "range": "1.22 eV, 75% of their mean size (0.36 eV without RPBE)", "signs": "agree"}, "rates": {"about": "By transition-state theory, at kT/h over the highest in free energy of the top and the two sides, with no tunnelling, diffusion or count of equivalent paths. Where two fragments meet, a constant is per site, and is to be multiplied by both coverages. The adsorbate's atoms vibrate harmonically on a rigid slab, with imaginary modes and those under 50 cm⁻¹ raised to that, which understates the entropy of what is loosely bound.", "°C": [200, 300, 400], "forward": {"rev-vdW-DF2_zero_point_change_to_the_top_eV": -0.03, "rev-vdW-DF2_prefactor_over_the_top_at_300_°C_per_s": "2.7e+13", "log10_rate_constant_per_s": {"rev-vdW-DF2": [3.7, 5.4, 6.7], "r²SCAN+rVV10": [2.2, 4.2, 5.7], "optB88-vdW": [4.7, 6.3, 7.4], "RPBE": [3.8, 5.5, 6.8], "range": [2.5, 2.1, 1.7], "range_without_RPBE": [2.5, 2.1, 1.7]}}, "backward": {"rev-vdW-DF2_zero_point_change_to_the_top_eV": -0.02, "rev-vdW-DF2_prefactor_over_the_top_at_300_°C_per_s": "2.1e+13", "log10_rate_constant_per_s": {"rev-vdW-DF2": [4.0, 5.6, 6.8], "r²SCAN+rVV10": [3.0, 4.9, 6.2], "optB88-vdW": [4.5, 6.0, 7.2], "RPBE": [3.7, 5.4, 6.6], "range": [1.5, 1.1, 1.0], "range_without_RPBE": [1.5, 1.1, 1.0]}}, "from_the_gas": {"about": "Of an ideal gas that is trapped at every collision, and then either leaves or takes this step, on 15 sites a nm².", "collisions_per_site_and_s_at_10_Pa": [10000.0, 9300.0, 8600.0], "log10_chance_per_collision": {"rev-vdW-DF2": [0.0, 0.0, 0.0], "r²SCAN+rVV10": [0.0, 0.0, 0.0], "optB88-vdW": [0.0, 0.0, 0.0], "RPBE": [0.0, 0.0, 0.0], "range": [0.0, 0.0, 0.0], "range_without_RPBE": [0.0, 0.0, 0.0]}}}, "in_rev-vdW-DF2": {"apart": {"Si2H6*": "Si to 2 Ru (×2); H to 1 Ru (×2)", "SiH3*": "Si to 2 Ru; H to 1 Ru"}, "along_the_path": {"before": {"eV_against_the_top_on_the_structures_mesh": -0.92, "parting_Si1–Si5_Å": 2.89, "bonded": "Si to 2 Ru (×2); H to 1 Ru (×2)"}, "top": {"eV_against_the_top_on_the_structures_mesh": 0.0, "parting_Si1–Si5_Å": 3.32, "bonded": "Si to 2 Ru (×2); H to 1 Ru"}, "after": {"eV_against_the_top_on_the_structures_mesh": -0.28, "parting_Si1–Si5_Å": 4.39, "bonded": "Si to 1 Ru; Si to 2 Ru; H to 1 Ru"}}, "at_the_top": {"bonds_to_the_slab_Å": {"Si1–Ru(s)": [2.51, 2.98], "Si5–Ru(s)": [2.42, 2.53], "H7–Ru(s)": [1.73]}, "own_bonds_Å": {"Si1–H2": 1.51, "Si1–H3": 1.5, "Si1–H4": 1.5, "Si5–H6": 1.5, "Si5–H7": 1.72, "Si5–H8": 1.5}, "bader_charge_e": 0.24, "bader_charges_e": {"Si1": 1.98, "H2": -0.6, "H3": -0.65, "H4": -0.65, "Si5": 1.87, "H6": -0.64, "H7": -0.44, "H8": -0.64}, "work_function_eV": {"clean": 5.14, "with_it": 5.11}, "d_band_centre_of_the_bonded_atoms_when_clean_eV": -1.33, "largest_move_of_a_slab_atom_Å": 0.15, "wavenumbers_cm-1": "209i 42 92 184 204 224 285 301 377 504 518 629 639 821 894 905 943 1109 1570 2020 2105 2110 2112 2120", "structure_Å": "Si1 0.00 0.00 2.22; H2 0.85 1.17 2.66; H3 0.63 -1.18 2.89; H4 -1.33 0.24 2.88; Si5 -1.90 -2.72 1.99; H6 -0.90 -3.40 2.88; H7 -2.88 -4.10 1.71; H8 -2.86 -2.00 2.89; Ru(s) 0.55 0.76 -0.11; Ru(s) -1.13 -1.61 -0.02; Ru(s) -2.80 -3.98 -0.01"}}, "doubts": ["Some of these results are doubtful; see the notes after them."], "notes_on_the_results": {"doubts": ["On PET-MAD the molecule broke as it landed in 32 of 40 tries, so it probably also has a faster way to split than this one."]}, "run_times": ["a search for a fragment's poses with the learned potential PET-MAD (72 atoms): 243 s on 16 vCPUs (AMD EPYC).", "a search for a step's saddles with the learned potential PET-MAD (72 atoms): 1,078 s on 16 vCPUs (AMD EPYC).", "rev-vdW-DF2 search for a saddle and its ends in our DFT code, with the learned potential PET-MAD choosing the steps (72 atoms): 562 s on 16 vCPUs (AMD EPYC).", "rev-vdW-DF2 relaxation of a slab in our DFT code (64 atoms): 22 s on 16 vCPUs (AMD EPYC).", "rev-vdW-DF2 single point on a slab in our DFT code, with a search for lower electronic states, 3 runs (64 to 72 atoms): 13 to 216 s each on 16 vCPUs (AMD EPYC).", "r²SCAN+rVV10 single point on a slab in our DFT code, with a search for lower electronic states, 2 runs (64 to 72 atoms): 57 to 112 s each on 16 vCPUs (AMD EPYC).", "optB88-vdW single point on a slab in our DFT code, with a search for lower electronic states, 2 runs (64 to 72 atoms): 25 to 130 s each on 16 vCPUs (AMD EPYC).", "RPBE single point on a slab in our DFT code, with a search for lower electronic states, 2 runs (64 to 72 atoms): 15 to 39 s each on 16 vCPUs (AMD EPYC).", "searches for saddles and their ends with a learned potential, and not DFT (72 atoms): 12 s on one shared H100.", "rev-vdW-DF2 force constants of an adsorbate by finite differences in our DFT code, 2 runs (72 atoms): 289 to 353 s each on 16 vCPUs (AMD EPYC)."]}